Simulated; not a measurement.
{"formula": "CrTiTaO6", "space_group": "P4_2nm", "property": "Bader charges", "method": {"name": "r²SCAN+U (U = 1 eV on Cr and 1.4 eV on Ti), with Bader's analysis of the density", "program": "our DFT code", "known_error": "In our tests on over 100 crystals, our DFT code's and VASP's mean charges of an element differed by 0.01 e in the median, and by about 0.3 e at most, in perchlorates, where our DFT code's match a calculation with all the electrons."}, "notes": ["A Bader charge is not an oxidation state: in a salt it's usually smaller, and in an alloy it also counts how the atoms share the space.", "Our own script averages the atoms' charges, and gives any maximum of the density on a bond between two like atoms of a non-metal or metalloid to those atoms.", "The values leave out spin–orbit coupling.", "The remaining notes are on the crystal's structure and ground state.", "In our tests on oxides, the gap in r²SCAN with a U missed measured ones by 0.5 eV on average, and was about as often too wide as too narrow.", "r²SCAN+U can choose the wrong magnetic order, or give one to a crystal that really has none."], "structure": {"cell": {"a": 4.631, "c": 9.005}, "sites": [["Cr", "2a", 0, 0, 0], ["Ti", "2a", 0, 0, 0.3313], ["Ta", "2a", 0, 0, 0.667], ["O", "4c", 0.1951, 0.1951, 0.4992], ["O", "4c", 0.1949, 0.1949, 0.1687], ["O", "4c", 0.1985, 0.1985, 0.8316]], "relaxed_in": "r²SCAN+U (U = 1 eV on Cr and 1.4 eV on Ti)", "starting_structure": "a calculated one from the Materials Project"}, "values": {"mean_charges_e": {"Cr": 1.93, "Ti": 2.43, "Ta": 3.05, "O": -1.24}, "mean_basin_volumes_Å3": {"Cr": 7.7, "Ti": 6.8, "Ta": 8.9, "O": 12.2}}, "ground_state": {"method": "r²SCAN+U", "program": "our DFT code", "energy_above_hull_meV_per_atom": 0, "magnetic_order": "antiferromagnetic"}, "run_times": {"this_property": ["Our DFT code, r²SCAN+U single point with Bader charges (36 atoms, 96 k-points, spin-polarised): 70 s on 16 vCPUs (AMD EPYC)."]}}